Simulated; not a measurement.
{"material": "Cd(0001) on HfGeO₄(001) (scheelite structure)", "family": "metal films on oxides and halides", "design": {"metal": "Cd(0001)", "substrate": "HfGeO4(001)"}, "interface": "Cd(0001) on HfGeO₄(001) (scheelite structure)", "metal_structure": "hcp", "model": "A clean film on a clean face, at 0 K. It is strained to a common cell with at least six of its atoms to a layer, and never to a smaller one or a multiple of that, even where the two lattices match, so it usually meets the face at many different sites. The work of adhesion is the work to part them, or twice the metal's surface energy if that is less. The contact angle follows from it by the Young–Dupré equation.", "method": "r²SCAN+rVV10 with PAW at 450 eV, in the DFT code. The learned potential PET-MAD searched for the face's reconstruction and the film's placing, and DFT relaxed the lowest that it found, with the ceramic's lower half held and the film's outer layers rigid. There is no dipole correction. Each material's crystal and surface energy, and an insulator's band edges, were calculated once beforehand, and aren't among this design's timed runs.", "check_against_measurements": {"summary": "The work of adhesion was compared with published wetting, mostly read at second hand (Harding 1970, Ogino 1973, Li 1992, Gladkikh 2015, and others). Nearly all is of liquid drops, whose works were divided by 0.78, the median ratio of the liquids' measured tensions to the calculated surface energies. On 46 pairs, changes were 0.73 J/m² off, against 0.84 for predicting none, but changes of substrate alone were no better than predicting none, and Fe, Co and Ni on silica came out about 1 J/m² too low. So the least change is supported only for a change of metal. A single contact angle, fitted to all pairs, does better, at 0.60. Pairs that reacted in the laboratory were left out, though some are allowed here, such as Ti on MgO. The angle was not scored, and the height and the barrier are unchecked. Three pairs that were found later, on Y₂O₃ and BaTiO₃, were missed by 0.4 to 0.6 J/m², and leave those figures nearly as they are. Only 16 of the listed crystals were compared, so the rest are unchecked, as are films of Sb, Bi and compounds.", "properties": {"work of adhesion": {"bar": "missed, with an error in a change of 0.73 J/m² where at most 0.45 was allowed, and 73% of signs right where 80% were needed", "least_change_taken_as_resolved": "0.8 J/m²"}}, "failed": {"a work of adhesion's change between two substrates": "an error in a change of 0.68 J/m², against a bar of 0.45 and 0.60 for predicting no change"}}, "known_limit": "The work to part is the strained film's, while the metal's surface energy is the unstrained one. The contact angle, the cap on the work of adhesion and any interface energy therefore mix the two, and may be biased where the strain changes the film's area by over 5%, as it does in this cell. The size of that bias wasn't calculated.", "work_of_adhesion_J_per_m2": 0.5, "work_to_part_J_per_m2": 0.5, "work_to_part_before_sides_relax_J_per_m2": 0.54, "work_to_part_by_PET_MAD_J_per_m2": 0.41, "given_back_as_sides_relax_J_per_m2": {"film": 0.04, "ceramic": 0.01}, "contact_angle_degrees": 85, "metal_surface_energy_J_per_m2": 0.46, "ceramic_surface_energy_mean_of_both_faces_J_per_m2": 1.44, "first_layer_above_highest_ceramic_atom_angstrom": 2.81, "first_layer_to_nearest_ceramic_atom": {"Cd–O": {"least_angstrom": 2.57, "mean_angstrom": 3.12, "film_atoms": 10, "film_atoms_near_the_least": 4, "near_means_within_angstrom": 0.35}, "Cd–Hf": {"least_angstrom": 3.77, "mean_angstrom": 4.2, "film_atoms": 10, "film_atoms_near_the_least": 5, "near_means_within_angstrom": 0.35}, "Cd–Ge": {"least_angstrom": 3.66, "mean_angstrom": 4.0, "film_atoms": 10, "film_atoms_near_the_least": 6, "near_means_within_angstrom": 0.35}}, "in_the_top_angstrom_of_a_cell_of_the_bare_face": "2 O, 1 Ge and 1 Hf", "area_angstrom2": 70.4, "film_principal_strains": [-0.0207, -0.0577], "angle_as_laid_between_film_shortest_in_plane_bond_and_face_shortest_repeat_degrees": 0.0, "k_mesh": [5, 2, 1], "electron_barrier_with_HSE06_edges_eV": 1.21, "ceramic_HSE06_gap_on_its_mesh_eV": 6.27, "barrier_range_over_the_middle_atoms_eV": 0.2, "barrier_definition": "The bulk's HSE06 conduction edge, lined up on the electrostatic potential at the slab's middle atoms, less the slab's r²SCAN+rVV10 Fermi level. The range is the span of those atoms' line-ups. That span is between single sites of a thin, relaxed slab, and isn't the mean's error. In 173 test designs the innermost atoms alone moved the mean by at most about 0.25 eV.", "bulk_HSE06_and_r2SCAN_edges_seconds_on_16_CPUs": 67, "crystals": ["HfGeO₄ is indexed in I41/a, with a = 4.846 Å, c = 10.479 Å, as DFT relaxed it. It started from the Crystallography Open Database's entry 1001684, which PET-MAD relaxed first."], "structure_relaxed_by_PET_MAD": {"cell_angstrom": [[4.846, 0.0, 0.0], [0.0, 14.537, 0.0], [0.0, 0.0, 32.655]], "elements": ["O", "O", "O", "O", "O", "O", "Hf", "Hf", "Hf", "Ge", "Ge", "Ge", "O", "O", "O", "O", "O", "O", "O", "O", "O", "O", "O", "O", "Ge", "Ge", "Ge", "Hf", "Hf", "Hf", "O", "O", "O", "O", "O", "O", "O", "O", "O", "O", "O", "O", "Hf", "Hf", "Hf", "Ge", "Ge", "Ge", "O", "O", "O", "O", "O", "O", "O", "O", "O", "O", "O", "O", "Hf", "Hf", "Hf", "Ge", "Ge", "Ge", "O", "O", "O", "O", "O", "O", "Cd", "Cd", "Cd", "Cd", "Cd", "Cd", "Cd", "Cd", "Cd", "Cd", "Cd", "Cd", "Cd", "Cd", "Cd", "Cd", "Cd", "Cd", "Cd", "Cd", "Cd", "Cd", "Cd", "Cd", "Cd", "Cd", "Cd", "Cd", "Cd", "Cd", "Cd", "Cd", "Cd", "Cd", "Cd", "Cd", "Cd", "Cd", "Cd", "Cd"], "positions_angstrom": [[1.046, 1.183, 5.5], [1.046, 6.029, 5.5], [1.046, 10.874, 5.5], [3.799, 3.662, 5.5], [3.799, 8.507, 5.5], [3.799, 13.353, 5.5], [2.423, 4.845, 6.467], [2.423, 9.691, 6.467], [2.423, 14.537, 6.467], [0.0, 2.422, 6.219], [0.0, 7.268, 6.219], [0.0, 12.114, 6.219], [1.24, 3.304, 7.172], [1.24, 8.15, 7.172], [1.24, 12.995, 7.172], [3.606, 1.541, 7.172], [3.606, 6.387, 7.172], [3.606, 11.232, 7.172], [3.52, 4.006, 8.188], [3.52, 8.852, 8.188], [3.52, 13.697, 8.188], [1.326, 0.839, 8.188], [1.326, 5.685, 8.188], [1.326, 10.53, 8.188], [4.846, 14.537, 9.004], [4.846, 4.846, 9.004], [4.846, 9.691, 9.004], [2.423, 2.423, 9.004], [2.423, 7.268, 9.004], [2.423, 12.114, 9.004], [4.01, 1.3, 9.866], [4.01, 6.145, 9.866], [4.01, 10.991, 9.866], [0.836, 3.546, 9.866], [0.836, 8.392, 9.866], [0.836, 13.237, 9.866], [1.587, 1.318, 10.821], [1.587, 6.164, 10.82], [1.588, 11.009, 10.821], [3.258, 3.527, 10.823], [3.259, 8.371, 10.817], [3.259, 13.218, 10.82], [4.846, 2.423, 11.605], [4.846, 7.268, 11.606], [4.846, 12.112, 11.604], [2.422, 14.536, 11.632], [2.424, 4.847, 11.634], [2.422, 9.688, 11.631], [3.741, 0.846, 12.485], [3.737, 5.696, 12.493], [3.745, 10.536, 12.478], [1.1, 4.0, 12.48], [1.11, 8.84, 12.491], [1.104, 13.692, 12.485], [1.176, 1.552, 13.528], [1.18, 6.391, 13.519], [1.182, 11.24, 13.531], [3.663, 3.299, 13.535], [3.667, 8.146, 13.515], [3.667, 12.986, 13.527], [4.843, 14.537, 14.145], [4.857, 4.834, 14.16], [4.832, 9.705, 14.158], [2.408, 2.44, 14.454], [2.423, 7.27, 14.423], [2.436, 12.096, 14.452], [1.373, 3.684, 15.197], [1.374, 8.492, 15.221], [1.391, 13.357, 15.204], [3.453, 1.18, 15.204], [3.478, 6.056, 15.226], [3.474, 10.853, 15.194], [3.668, 3.657, 18.579], [6.08, 2.159, 18.378], [3.669, 6.501, 17.667], [6.082, 5.194, 18.485], [3.666, 9.396, 18.523], [6.079, 8.11, 17.668], [3.66, 12.493, 18.525], [6.101, 10.948, 18.533], [3.665, 15.356, 17.659], [6.093, 13.767, 17.638], [4.695, 5.392, 21.426], [7.12, 3.931, 21.457], [4.686, 8.254, 21.484], [7.122, 6.852, 20.912], [4.685, 11.188, 21.338], [7.104, 9.72, 21.445], [4.705, 14.099, 21.097], [7.114, 12.673, 21.575], [4.703, 2.44, 21.526], [7.132, 15.55, 21.098], [3.864, 3.92, 24.37], [6.287, 2.467, 24.37], [3.864, 6.828, 24.37], [6.287, 5.374, 24.37], [3.864, 9.735, 24.37], [6.287, 8.282, 24.37], [3.864, 12.643, 24.37], [6.287, 11.189, 24.37], [3.864, 15.55, 24.37], [6.287, 14.096, 24.37], [4.672, 5.374, 27.155], [7.095, 3.92, 27.155], [4.672, 8.282, 27.155], [7.095, 6.828, 27.155], [4.672, 11.189, 27.155], [7.095, 9.735, 27.155], [4.672, 14.096, 27.155], [7.095, 12.643, 27.155], [4.672, 2.467, 27.155], [7.095, 15.55, 27.155]]}, "structure_relaxed_by_DFT": {"cell_angstrom": [[4.846, 0.0, 0.0], [0.0, 14.537, 0.0], [0.0, 0.0, 32.655]], "elements": ["O", "O", "O", "O", "O", "O", "Hf", "Hf", "Hf", "Ge", "Ge", "Ge", "O", "O", "O", "O", "O", "O", "O", "O", "O", "O", "O", "O", "Ge", "Ge", "Ge", "Hf", "Hf", "Hf", "O", "O", "O", "O", "O", "O", "O", "O", "O", "O", "O", "O", "Hf", "Hf", "Hf", "Ge", "Ge", "Ge", "O", "O", "O", "O", "O", "O", "O", "O", "O", "O", "O", "O", "Hf", "Hf", "Hf", "Ge", "Ge", "Ge", "O", "O", "O", "O", "O", "O", "Cd", "Cd", "Cd", "Cd", "Cd", "Cd", "Cd", "Cd", "Cd", "Cd", "Cd", "Cd", "Cd", "Cd", "Cd", "Cd", "Cd", "Cd", "Cd", "Cd", "Cd", "Cd", "Cd", "Cd", "Cd", "Cd", "Cd", "Cd", "Cd", "Cd", "Cd", "Cd", "Cd", "Cd", "Cd", "Cd", "Cd", "Cd", "Cd", "Cd"], "positions_angstrom": [[1.046, 1.183, 5.5], [1.046, 6.029, 5.5], [1.046, 10.874, 5.5], [3.799, 3.662, 5.5], [3.799, 8.507, 5.5], [3.799, 13.353, 5.5], [2.423, 4.845, 6.467], [2.423, 9.691, 6.467], [2.423, 14.537, 6.467], [0.0, 2.422, 6.219], [0.0, 7.268, 6.219], [0.0, 12.114, 6.219], [1.24, 3.304, 7.172], [1.24, 8.15, 7.172], [1.24, 12.995, 7.172], [3.606, 1.541, 7.172], [3.606, 6.387, 7.172], [3.606, 11.232, 7.172], [3.52, 4.006, 8.188], [3.52, 8.852, 8.188], [3.52, 13.697, 8.188], [1.326, 0.839, 8.188], [1.326, 5.685, 8.188], [1.326, 10.53, 8.188], [4.846, 14.537, 9.004], [4.846, 4.846, 9.004], [4.846, 9.691, 9.004], [2.423, 2.423, 9.004], [2.423, 7.268, 9.004], [2.423, 12.114, 9.004], [4.01, 1.3, 9.866], [4.01, 6.145, 9.866], [4.01, 10.991, 9.866], [0.836, 3.546, 9.866], [0.836, 8.392, 9.866], [0.836, 13.237, 9.866], [1.586, 1.314, 10.798], [1.587, 6.159, 10.795], [1.589, 11.007, 10.8], [3.26, 3.534, 10.799], [3.262, 8.382, 10.794], [3.262, 13.226, 10.8], [4.846, 2.425, 11.652], [4.849, 7.273, 11.647], [4.851, 12.12, 11.653], [2.426, 14.54, 11.644], [2.425, 4.848, 11.645], [2.43, 9.695, 11.644], [3.744, 0.844, 12.469], [3.744, 5.693, 12.465], [3.755, 10.535, 12.462], [1.099, 4.009, 12.461], [1.112, 8.851, 12.464], [1.107, 13.701, 12.468], [1.169, 1.554, 13.482], [1.179, 6.391, 13.472], [1.188, 11.237, 13.489], [3.668, 3.311, 13.483], [3.682, 8.152, 13.467], [3.688, 12.99, 13.488], [4.852, 14.541, 14.196], [4.853, 4.848, 14.193], [4.852, 9.697, 14.192], [2.412, 2.441, 14.434], [2.432, 7.271, 14.408], [2.444, 12.105, 14.443], [1.385, 3.691, 15.161], [1.401, 8.511, 15.154], [1.413, 13.372, 15.157], [3.453, 1.188, 15.156], [3.469, 6.04, 15.16], [3.476, 10.852, 15.162], [3.754, 3.796, 18.208], [6.169, 2.309, 18.169], [3.759, 6.691, 17.765], [6.172, 5.253, 18.07], [3.741, 9.629, 18.024], [6.164, 8.202, 17.763], [3.739, 12.567, 18.147], [6.172, 11.094, 18.201], [3.742, 15.46, 17.696], [6.174, 13.957, 17.677], [4.608, 5.321, 21.17], [7.028, 3.861, 20.982], [4.608, 8.199, 21.159], [7.034, 6.768, 20.73], [4.6, 11.112, 20.908], [7.028, 9.652, 21.024], [4.614, 14.025, 20.822], [7.028, 12.571, 21.208], [4.605, 2.393, 21.036], [7.032, 15.463, 21.114], [3.82, 3.855, 23.972], [6.243, 2.401, 23.972], [3.82, 6.762, 23.972], [6.243, 5.309, 23.972], [3.82, 9.67, 23.972], [6.243, 8.216, 23.972], [3.82, 12.577, 23.972], [6.243, 11.124, 23.972], [3.82, 15.485, 23.972], [6.243, 14.031, 23.972], [4.628, 5.309, 26.758], [7.051, 3.855, 26.758], [4.628, 8.216, 26.758], [7.051, 6.762, 26.758], [4.628, 11.124, 26.758], [7.051, 9.67, 26.758], [4.628, 14.031, 26.758], [7.051, 12.577, 26.758], [4.628, 2.401, 26.758], [7.051, 15.485, 26.758]]}, "run_times": ["search of a film's placings with PET-MAD (112 atoms): 83 s on 16 vCPUs (AMD EPYC).", "r²SCAN+rVV10 relaxation of a slab, 5 runs (40 to 112 atoms): 41 to 595 s each on 16 vCPUs (AMD EPYC, Intel Xeon).", "r²SCAN+rVV10 levels of a slab (112 atoms): 202 s on 16 vCPUs (Intel Xeon)."]}